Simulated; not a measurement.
{"material": "amorphous Hf₇₀Zr₁₉Nb₁₁ oxide", "nominal_atomic_percent": {"Hf": 22.91, "Nb": 3.6, "O": 67.27, "Zr": 6.22}, "how_its_cells_were_made": "The learned potential PET-MAD-S 1.6 cooled 6 melts of about 100 atoms (starting temperature 4100 to 4300 K) at 89 to 96 K/ps, with its pressure corrected to DFT's, to 45% of their starting temperature, and then to 300 K in a few ps. VASP, in r²SCAN+rVV10 without spin, then relaxed each glass's atoms and volume at 0 K. Springs kept the hot anions from pairing. So fast a quench leaves more disorder than a real glass has, and the composition may really crystallise or unmix.", "cell": "Number 3 of 6. One cell's values scatter about the glass's.", "atoms_in_the_cell": {"Hf": 23, "Nb": 4, "O": 68, "Zr": 6}, "structure": {"method": "A learned potential's quench, last relaxed in r²SCAN+rVV10 by our DFT code.", "cubic_cell_side_angstrom": 10.77, "positions_angstrom": {"Hf": [[7.88, 3.91, 3.84], [9.47, 8.56, 0.13], [2.06, 2.9, 5.33], [4.36, 0.96, 6.3], [10.54, 3.53, 7.72], [4.57, 2.31, 2.3], [3.16, 9.74, 4.08], [1.67, 0.62, 7.88], [9.79, 1.09, 9.48], [1.6, 7.62, 8.98], [8.5, 6.19, 5.85], [8.84, 0.78, 1.71], [9.4, 4.03, 0.88], [6.06, 9.89, 2.3], [6.88, 9.03, 9.27], [1.67, 6.2, 5.55], [4.41, 7.65, 1.13], [7.16, 2.5, 6.83], [10.68, 8.45, 4.06], [4.01, 10.23, 9.86], [5.22, 4.81, 5.24], [6.9, 9.51, 5.96], [1.46, 10.12, 0.99]], "Nb": [[1.3, 2.68, 2.18], [3.17, 4.89, 10.67], [6.26, 1.69, 10.53], [6.02, 4.69, 9.65]], "O": [[8.74, 7.81, 4.47], [9.39, 5.24, 7.44], [0.68, 2.15, 8.96], [5.16, 2.88, 6.08], [5.74, 3.6, 3.49], [9.38, 4.93, 4.66], [4.93, 6.57, 6.2], [6.69, 1.04, 1.68], [6.38, 0.64, 6.58], [10.55, 2.17, 0.99], [8.38, 5.2, 2.25], [8.64, 9.92, 9.31], [0.85, 8.22, 0.2], [2.36, 6.64, 7.39], [2.86, 2.19, 7.09], [2.64, 8.1, 5.21], [7.69, 4.67, 10.57], [6.01, 0.21, 9.33], [10.65, 7.3, 5.96], [2.08, 1.02, 1.85], [8.58, 2.73, 2.37], [0.92, 6.68, 3.62], [5.53, 9.05, 0.05], [7.84, 7.55, 10.21], [8.13, 8.0, 7.04], [0.44, 1.89, 6.37], [3.15, 4.78, 5.1], [4.08, 4.29, 9.17], [3.19, 9.23, 0.7], [2.9, 3.39, 1.0], [2.73, 0.74, 5.07], [1.46, 9.33, 2.91], [1.67, 5.68, 9.95], [8.23, 1.74, 10.6], [2.04, 0.1, 9.88], [2.96, 2.9, 3.41], [5.8, 8.8, 7.65], [3.55, 8.22, 9.13], [8.68, 10.39, 6.17], [10.27, 10.53, 0.39], [9.86, 6.23, 0.34], [8.92, 2.26, 7.88], [9.98, 4.14, 9.64], [9.87, 7.94, 2.15], [2.84, 6.34, 1.4], [10.51, 0.01, 8.02], [0.22, 9.89, 5.44], [8.28, 2.21, 5.1], [10.22, 7.65, 8.88], [3.67, 10.67, 7.87], [4.35, 8.73, 2.84], [6.82, 5.78, 8.45], [6.37, 2.87, 8.85], [4.64, 0.5, 3.19], [5.57, 3.29, 0.57], [4.66, 9.69, 5.58], [6.89, 5.95, 4.28], [1.45, 9.15, 7.71], [4.93, 5.91, 0.05], [0.96, 4.4, 6.3], [4.51, 1.01, 0.42], [0.51, 2.45, 3.88], [7.15, 4.4, 6.07], [8.0, 9.66, 1.3], [6.91, 9.58, 3.98], [6.27, 7.62, 1.94], [9.76, 0.04, 3.29], [0.5, 4.5, 1.75]], "Zr": [[3.94, 8.1, 6.94], [10.02, 9.0, 7.17], [0.75, 6.53, 1.58], [9.91, 0.9, 5.1], [8.88, 5.94, 9.26], [7.89, 7.04, 2.8]]}}, "density": {"method": "The volume that VASP's r²SCAN+rVV10 gave after the learned potential's quench.", "known_error": "It was 4% from the measured density (root mean square) in 45 oxide glasses and dense films.", "g_per_cm3": 8.12}, "thermal_conductivity": {"method": "Calculated by the harmonic theory of Allen and Feldman, in r²SCAN+rVV10 without spin, by our plane-wave PAW DFT code. That relaxed the cell's atoms again at its volume, to 0.003 eV/Å, and found its force constants by perturbation theory, at 500 eV and Γ. They were interpolated to 4×4×4 wavevectors, with the long-ranged forces of the Born charges. A mode's diffusivity sums its couplings to the others by the heat flux, and we gave that sum's delta function a Gaussian's standard deviation of 1.1 meV, which is four spacings of the lower half of the modes. The modes have Bose–Einstein statistics, and the structure is frozen at every temperature. Anharmonicity, the long free paths of sound waves, any electrons' heat and a film's interfaces are left out.", "known_error": "It usually reads low, and it failed its check on films. For about 55 bulk oxide glasses at room temperature, it gave a median 0.8 of the measured value, and 0.65 to 1.1 for eight in ten. About a quarter of those were measured as diffusivities, which we multiplied by our own heat capacities. For 19 oxide and nitride films the median was 0.8 too, but that range was 0.5 to 1.6, and it predicted the changes between one laboratory's films no better than assuming none. In–Zn and In–Ga–Zn oxides read 0.45 to 0.75, and no oxide of Hf or Zr could be checked. Other temperatures are nearly unchecked, and the cold values can be much lower still, as Si₃N₄'s was at 100 K.", "cautions": ["Some of these results are doubtful; see the notes after them."], "at_300_k_w_per_m_k": 0.906, "along_x_y_and_z_at_300_k_w_per_m_k": [0.964, 0.858, 0.895], "by_temperature_w_per_m_k": {"100 K": 0.435, "150 K": 0.608, "200 K": 0.74, "250 K": 0.836, "300 K": 0.906, "400 K": 0.994, "500 K": 1.04, "600 K": 1.07}, "notes_on_the_results": {"cautions": ["In this cell, some interpolated modes away from Γ are imaginary, and are left out."]}}, "dielectric_response": {"method": "Perturbation theory in r²SCAN+rVV10 by our DFT code, on a shifted 2×2×2 mesh, with the ions' part from the harmonic modes at Γ. One soft mode can dominate that part in a cell.", "known_error": "These weren't themselves checked against measurements. In 356 oxide cells both constants were a median 2% above those of a method in VASP, whose static constant erred by about 25% against measured oxides. That one was 1.6 to 1.8 times too high for five of nine films with much La or Zr, and only 0.4 to 0.6 of the four highest measured constants, those of Nb₂O₅, SrTa₂O₆, LaLuO₃ and a bismuth borate.", "electronic_dielectric_constant": 4.55, "static_dielectric_constant": 21.4, "mean_born_charges_e": {"Hf": 5.11, "Nb": 5.7, "O": -2.52, "Zr": 5.15}}, "run_times": ["r²SCAN+rVV10 relaxation, perturbation theory with a field and Allen–Feldman sums in our DFT code (101 atoms): 786 s on 16 vCPUs (AMD EPYC)."]}